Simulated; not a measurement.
{"formula": "C34H32N2S2", "space_group": "P-1", "property": "band gap", "method": {"name": "HSE06, without phonons or spin–orbit coupling, but for the values that name the coupling", "program": "dft", "known_error": ""}, "notes": ["Coordinates of k are in the reciprocal axes of the conventional cell."], "values": {"band_gap_eV": 2.44, "gap_type": "direct", "valence_top_at": "zone-boundary point k = (0, 0.5, 0)", "conduction_bottom_at": "zone-boundary point k = (0, 0.5, 0)", "least_direct_gap_eV": 2.44, "band_gap_with_spin_orbit_eV": 2.44}, "structure": {"cell": {"a": 7.536, "b": 9.48, "c": 9.648, "alpha": 84.47, "beta": 75.62, "gamma": 81.89}, "sites": [["C", "2i", 0.0258, 0.3558, 0.0503], ["C", "2i", 0.0455, 0.6119, 0.0726], ["C", "2i", 0.0633, 0.2212, 0.1227], ["C", "2i", 0.0695, 0.4689, 0.1189], ["C", "2i", 0.0803, 0.1927, 0.7741], ["C", "2i", 0.1317, 0.2296, 0.2407], ["C", "2i", 0.1799, 0.1148, 0.3316], ["C", "2i", 0.2105, 0.2819, 0.6676], ["C", "2i", 0.2216, 0.0107, 0.4063], ["C", "2i", 0.2396, 0.796, 0.0792], ["C", "2i", 0.2511, 0.7513, 0.4538], ["C", "2i", 0.2728, 0.8875, 0.489], ["C", "2i", 0.3048, 0.6307, 0.5336], ["C", "2i", 0.3492, 0.8981, 0.6058], ["C", "2i", 0.3803, 0.6425, 0.6492], ["C", "2i", 0.4023, 0.7766, 0.6845], ["C", "2i", 0.4215, 0.6992, 0.0505], ["H", "2i", 0.0338, 0.1153, 0.718], ["H", "2i", 0.0396, 0.1201, 0.0921], ["H", "2i", 0.153, 0.1307, 0.8507], ["H", "2i", 0.1401, 0.3377, 0.5883], ["H", "2i", 0.1923, 0.7399, 0.3644], ["H", "2i", 0.2178, 0.852, 0.9781], ["H", "2i", 0.2447, 0.8781, 0.1499], ["H", "2i", 0.256, 0.3612, 0.7216], ["H", "2i", 0.2878, 0.5268, 0.5049], ["H", "2i", 0.3333, 0.2167, 0.611], ["H", "2i", 0.3693, 1.0018, 0.6327], ["H", "2i", 0.4235, 0.5478, 0.7107], ["H", "2i", 0.421, 0.6158, 0.9799], ["H", "2i", 0.4473, 0.6476, 0.1511], ["H", "2i", 0.4637, 0.7867, 0.7726], ["H", "2i", 0.4642, 0.2398, 1.0005], ["N", "2i", 0.0854, 0.7169, 0.1535], ["S", "2i", 0.1546, 0.4061, 0.2677]], "relaxed_in": "r²SCAN+rVV10", "starting_structure": "a measured one from the Crystallography Open Database"}, "ground_state": {"method": "r²SCAN+rVV10", "program": "dft", "energy_above_hull_meV_per_atom": 207, "band_gap_eV": 1.93, "magnetic_order": "none"}, "notes_on_the_results": {"notes": ["The valence bands are as high at the zone-boundary point k = (0, 0, 0.5), to within 0.01 eV.", "The conduction bands are as low at the zone-boundary point k = (0.5, 0.5, 0), to within 0.01 eV.", "Spin–orbit coupling doesn't change the gap in r²SCAN on this structure, and so is taken not to change HSE06's.", "The remaining notes are on the crystal's structure and ground state.", "Its volume ends 8% smaller than in the measured structure from which it began. The calculation leaves out thermal and zero-point expansion."]}, "run_times": {"this_property": ["HSE06 single point with band energies (70 atoms, 18 k-points, bands at 10 k-points): 45 s on 32 vCPUs (Intel Xeon).", "r²SCAN single point, 2 runs (70 atoms): 11 s (18 k-points) and 21 s (60 k-points) on 16 vCPUs (Intel Xeon).", "r²SCAN single point with band energies, 2 runs (70 atoms, 18 k-points): 24 s (bands at 95 k-points) and 32 s (bands at 104 k-points) on 16 vCPUs.", "r²SCAN+SOC single point with band energies (70 atoms, 18 k-points, with a search for the band edges over many further k-points): 32 s on 16 vCPUs (Intel Xeon).", "Together these used 56 vCPU-minutes.", "Of these, the runs added for a study of the band edges with spin–orbit coupling (methods run: r²SCAN, r²SCAN+SOC) used 32 vCPU-minutes.", "A calculation may also rest on runs that weren't added for it."]}}